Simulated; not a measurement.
{"fragment": "CCHCHCCCHCHC", "formula": "C8H4", "face": "Ir(100)", "about": "Part of a network of reactions for the thermal atomic layer deposition of Ir on itself. The slab was cut from the crystal at rev-vdW-DF2's lattice (a = 3.859 Å), and is 7.7 Å thick, with its lowest 60% of atoms held. In rev-vdW-DF2 its surface energy is 22% above that of the lowest face that was tried, (111). In rev-vdW-DF2's tests of this slab with Cl, CO and an adatom, a finer k-mesh than the energies' moved an energy of adsorption by up to 0.009 eV (0.5%), a wider cell (where the site was the same) by 0.02 eV (0.9%), and more held layers by 0.06 eV (3.3%), where the percentages are of those energies' mean size. This face is as it was cut. A real clean Ir(100) takes on a denser, nearly hexagonal top layer, which many adsorbates undo, and which wasn't calculated.", "method": "Plane-wave PAW DFT. rev-vdW-DF2 made the structures and vibrations, from starts that learned potentials proposed, and r²SCAN+rVV10, optB88-vdW and RPBE are single points on those structures. optB88-vdW is close kin to rev-vdW-DF2, so their agreement shows little, and RPBE has no dispersion, so it binds large fragments too weakly. A star marks what is adsorbed. Each fragment is alone in its cell on a clean face, where a film that grows is crowded and rough. Energies are electronic, with no zero-point energy unless they say so. The slab is Ir80, with its lowest 48 atoms held, in a cell of 1.19 nm² by 25 Å, with a dipole correction. Its k-mesh is 2×2 shifted for structures and 3×3 shifted for energies, which are extrapolated from a Gaussian smearing of 0.2 eV. Each energy had a search for lower electronic states. rev-vdW-DF2's also tested for a magnet, and the other methods have spin only where it found one. Free molecules and solids were relaxed in rev-vdW-DF2 too, in cells and meshes of their own, and each method has one cutoff for them and the slab. Atoms count as bonded within 1.22 times the sum of their covalent radii plus 0.1 Å, and hollows of different stacking aren't told apart. Wavenumbers are with the slab held still, so by the reduced mass the stretch of a bond to one of its atoms is too low, by up to about half where that atom is much the lighter.", "search": "The learned potential PET-MAD relaxed 112 starts, which were made by docking it at random sites. It then tried 96 changes to the lowest. Another learned potential relaxed 144 more starts. DFT relaxed 5 of the proposed structures.", "known_errors": ["Against 9 binding energies of H, O and small molecules on Ru, Rh and Ir, derived from measurements, the mean absolute error was 0.33 eV (29% of the mean size) in rev-vdW-DF2, 0.49 (43%) in r²SCAN+rVV10, 0.33 (29%) in optB88-vdW and 0.29 (25%) in RPBE. In rev-vdW-DF2, all of them were too strong. RPBE's error is mostly that of NH₃ and two alkanes, which it binds too weakly or not at all. In rev-vdW-DF2, 7 differences between them of over 0.2 eV (0.61 on average) were 25% off, and 100% had the right sign. So rev-vdW-DF2 missed our pass mark (0.2 eV and 25%, with differences under 50% off and 85% right in sign). Trends between faces are barely tested. No measured case had a halogen, a precursor or a large ligand, or was on Mo or a compound.", "A random 75 early fragments were searched again, about three times as hard and from another seed. In rev-vdW-DF2 that found a state over 0.1 eV lower (3% of a mean formation energy) in 6 of them, by at most 0.8 eV. The larger ones among them had had about 50 to 65 starts on PET-MAD, where later ones have 112."], "first_starts_that_became_something_else_on_PET-MAD": {"cyclo[C(CHCHC)CCHCHC]*": 5, "CCHCHCCCCHC* + H*": 4, "cyclo[CCCHCHCCCHCH]*": 3, "CHCHCCCCHCHC*": 2, "others": 4}, "formation_energy_eV": {"reaction": "8 CH4(g) → CCHCHCCCHCHC* + 14 H2(g)", "rev-vdW-DF2": 7.11, "r²SCAN+rVV10": 7.8, "optB88-vdW": 7.37, "RPBE": 9.95, "range": "2.84 eV, 35% of their mean size (0.69 eV without RPBE)", "signs": "agree"}, "in_rev-vdW-DF2": {"bonded": "C to 2 Ir (×3); C to 1 Ir (×4); C to 3 Ir", "bonds_to_the_slab_Å": {"C1–Ir(s)": [1.86, 2.03], "C2–Ir(s)": [2.32], "C4–Ir(s)": [2.2], "C6–Ir(s)": [2.04, 2.17], "C7–Ir(s)": [2.06, 2.17], "C8–Ir(s)": [2.19], "C10–Ir(s)": [2.41], "C12–Ir(s)": [1.9, 2.05, 2.48]}, "own_bonds_Å": {"C1–C2": 1.4, "C2–C4": 1.47, "C4–C6": 1.44, "C6–C7": 1.46, "C7–C8": 1.44, "C8–C10": 1.46, "C10–C12": 1.42}, "bader_charge_e": -0.98, "bader_charges_e": {"C1": -0.34, "C2": -0.03, "C4": -0.06, "C6": -0.21, "C7": -0.19, "C8": -0.07, "C10": -0.07, "C12": -0.33}, "work_function_eV": {"clean": 5.81, "with_it": 4.75}, "d_band_centre_of_the_bonded_atoms_when_clean_eV": -2.02, "largest_move_of_a_slab_atom_Å": 0.28, "wavenumbers_cm-1": "183 214 263 284 321 349 390 416 421 442 485 496 519 521 629 687 728 774 781 861 875 954 983 1041 1127 1158 1199 1221 1310 1336 1372 1399 3040 3053 3058 3077", "poses_and_their_eV_above_it_on_the_structures_mesh": [["C to 2 Ir (×3); C to 1 Ir (×4); C to 3 Ir", 0.0], ["C to 3 Ir (×2); C to 1 Ir (×4); C to 2 Ir (×2)", 0.03], ["C to 2 Ir (×3); C to 1 Ir (×2); C to 3 Ir", 0.19], ["C to 4 Ir (×2); C to 1 Ir (×2)", 0.44], ["C to 2 Ir (×4)", 0.52]], "structure_Å": "C1 0.00 0.00 1.40; C2 -0.70 0.94 2.17; H3 -0.18 1.49 2.97; C4 -2.17 1.00 2.16; H5 -2.63 1.67 2.89; C6 -2.99 0.02 1.49; C7 -4.44 0.03 1.53; C8 -5.34 -0.89 2.19; H9 -4.99 -1.64 2.91; C10 -6.75 -0.51 2.08; H11 -7.50 -0.84 2.80; C12 -6.89 0.67 1.29; Ir(s) 0.23 1.58 0.14; Ir(s) 0.26 -1.34 0.13; Ir(s) -2.53 1.61 0.08; Ir(s) -2.47 -1.32 0.06; Ir(s) -5.28 1.43 0.27; Ir(s) -5.16 -1.42 0.08; Ir(s) -7.87 -1.26 0.08; Ir(s) -8.00 1.56 0.04"}, "run_times": ["a search for a fragment's poses with the learned potential PET-MAD (92 atoms): 694 s on 16 vCPUs (AMD EPYC).", "relaxations with a learned potential, and not DFT (92 atoms): 18 s on one shared H100.", "rev-vdW-DF2 relaxation of a slab, 6 runs (80 to 92 atoms): 58 to 262 s each on 16 vCPUs (AMD EPYC, Intel Xeon).", "rev-vdW-DF2 single point on a slab, with a search for lower electronic states, 4 runs (80 to 92 atoms): 29 to 641 s each on 16 vCPUs (AMD EPYC).", "r²SCAN+rVV10 single point on a slab, with a search for lower electronic states, 2 runs (80 to 92 atoms): 193 to 298 s each on 16 vCPUs (AMD EPYC).", "optB88-vdW single point on a slab, with a search for lower electronic states, 2 runs (80 to 92 atoms): 49 to 120 s each on 16 vCPUs (AMD EPYC, Intel Xeon).", "RPBE single point on a slab, with a search for lower electronic states, 2 runs (80 to 92 atoms): 56 to 87 s each on 16 vCPUs (AMD EPYC).", "rev-vdW-DF2 force constants of an adsorbate by finite differences in the DFT code, 2 runs (92 atoms): 730 to 1,082 s each on 16 vCPUs (AMD EPYC)."]}